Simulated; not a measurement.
{"formula": "Li4US5", "space_group": "I4/m", "property": "spin–orbit splittings at the band edges", "method": {"name": "r²SCAN with spin–orbit coupling", "program": "dft", "known_error": "In our tests on 11 semiconductors with no atom heavier than tellurium, r²SCAN's split-off energies were typically 5% under the measured ones (in Carrier and Wei, arXiv:cond-mat/0403409), while its gaps are usually too narrow, and its spin splittings have had only one test against measurement (Sakano et al., arXiv:1205.3005)."}, "notes": ["The bands, and so the gap, were made self-consistent with spin–orbit coupling, with no atom moved.", "The crystal has an inversion, which with time reversal keeps every level twofold, so no band's spins are split.", "Coordinates of k are in the reciprocal axes of the conventional cell.", "The remaining notes are on the crystal's structure and ground state.", "The gap in r²SCAN is typically 20 to 30% too narrow, by our tests.", "With spin–orbit coupling a gap in r²SCAN is usually too narrow, so it needn't be nearer the real one than the gap without."], "structure": {"cell": {"a": 8.292, "c": 5.298}, "sites": [["Li", "8h", 0.199, 0.3897, 0], ["U", "2a", 0, 0, 0], ["S", "2b", 0, 0, 0.5], ["S", "8h", 0.0896, 0.7118, 0]], "relaxed_in": "r²SCAN", "starting_structure": "a calculated one from the Alexandria database"}, "values": {"r²SCAN_gap_without_the_coupling_eV": 1.15, "r²SCAN_gap_with_the_coupling_eV": 0.93, "valence_top_at": "near k = (0.08, 0.58, 0)", "conduction_bottom_at": "zone-boundary point k = (0.5, 0, 0.5)", "valence_spin_splitting_meV": 0, "valence_spin_splitting_coefficient_α_eV_Å": 0, "conduction_spin_splitting_meV": 0, "conduction_spin_splitting_coefficient_α_eV_Å": 0}, "ground_state": {"method": "r²SCAN", "program": "dft", "energy_above_hull_meV_per_atom": 22, "magnetic_order": "none"}, "notes_on_the_results": {"notes": ["Without the coupling, the conduction edge at the zone-boundary point k = (0.5, 0, 0.5) has three levels within 123 meV. With it, the second pair of levels there lies 84 meV higher than the first, and the third 736 meV higher. The closest fit to one threefold level has a split-off energy of 404 meV. That doesn't count as a value, since they may be unrelated f levels of U.", "Without the coupling, the valence edge isn't a threefold level that lies clear of the other bands, so it gets no split-off energy."]}, "run_times": {"this_property": ["r²SCAN+SOC single point with band energies (10 atoms, 45 k-points, with a search for the band edges over many further k-points): 8 s on 16 vCPUs (Intel Xeon)."]}}